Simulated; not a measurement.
{"formula": "CrSi2", "space_group": "P6_222", "property": "relaxed structure and ground state", "method": {"name": "revPBE+D3", "program": "dft", "in_general": "The crystal is relaxed with density functional theory in a plane-wave PAW code, using revPBE+D3, with spin. That is revPBE, a GGA functional, with the D3(BJ) correction for dispersion forces. DFT starts from a learned potential's guess (PET-MAD or PET-OMat) where that lies near the starting structure, and from the starting structure too where the guess goes far. A few collinear magnetic orders are tried wherever a moment survives, and the relaxation keeps the starting symmetry unless such an order lowers it. All this is at 0 K, for perfectly ordered crystals, without zero-point energy, spin–orbit coupling or a Hubbard U."}, "structure": {"cell": {"a": 4.317, "c": 6.253}, "sites": [["Cr", "3c", 0.5, 0, 0], ["Si", "6i", 0.1662, 0.3324, 0]], "relaxed_in": "revPBE+D3", "starting_structure": "a measured one from the Crystallography Open Database", "before_relaxation": {"space_group": "P6_222", "cell": {"a": 4.422, "c": 6.351}, "sites": [["Cr", "3c", 0.5, 0, 0], ["Si", "6i", 0.1667, 0.3334, 0]]}}, "values": {"volume_Å3_per_atom": 11.21, "density_g_per_cm3": 5.34, "formation_energy_eV_per_atom": -0.619, "band_gap_eV": 0.39, "least_direct_gap_eV": 0.61, "magnetic_order": "none"}, "measured": ["Measured at an unlisted temperature: a = 4.422 Å and c = 6.351 Å (Arkiv foer Kemi, Mineralogi och Geologi, A 11, 1, 1934; COD 1010033). Cells that old were often given in kX units, and so may be 0.2% too short. The relaxed volume is 6.2% smaller. In the measured cell, the relaxed fractional coordinates put every atom within 0.01 Å of its measured place."], "notes_on_the_results": {"notes": ["Relaxed CrSi₂: space group P6_222, 9 atoms in the primitive cell, 11.21 Å³ per atom, 5.34 g/cm³", "Neighbours: Cr has 10 Si (4 at 2.43, 4 at 2.49 and 2 at 2.50 Å) and 4 Cr at 3.00 Å. Si has 5 Si (2 at 2.43, 1 at 2.49 and 2 at 2.50 Å) and 5 Cr (2 at 2.43, 2 at 2.49 and 1 at 2.50 Å).", "Formation energy: −0.619 eV per atom, from antiferromagnetic bcc Cr (space group Im-3m) and Si (space group Fd-3m).", "Magnetism: no moments survive from a start with parallel spins.", "Band gap (revPBE+D3): 0.39 eV, indirect, from L to M. The least direct gap is 0.61 eV, at L."]}, "run_times": {"this_calculation": ["revPBE+D3 single point, 3 runs (9 atoms): from 5 s (108 k-points, spin-polarised) to 9 s (486 k-points) on 4 vCPUs (AMD EPYC), summing to 21 s.", "revPBE+D3 relaxation (9 atoms, 245 k-points, 5 steps): 5 s on 4 vCPUs (AMD EPYC).", "revPBE+D3 single point with band energies, 3 runs (9 atoms, 245 k-points): from 5 s (bands at 36 k-points) to 13 s (bands at 124 k-points) on 4 vCPUs (AMD EPYC), summing to 23 s.", "s-dftd3, D3 dispersion energies at several volumes (9 atoms): 1 s on 4 vCPUs (Intel Xeon).", "Together these used 3.3 vCPU-minutes."]}}